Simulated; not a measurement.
{"formula": "YZr3Co8", "space_group": "R3m", "property": "Bader charges", "method": {"name": "r²SCAN, with Bader's analysis of the density", "program": "our DFT code", "known_error": "In our tests on over 100 crystals, our DFT code's and VASP's mean charges of an element differed by 0.01 e in the median, and by about 0.3 e at most, in perchlorates, where our DFT code's match a calculation with all the electrons."}, "notes": ["A Bader charge is not an oxidation state: in a salt it's usually smaller, and in an alloy it also counts how the atoms share the space.", "Our own script averages the atoms' charges, and gives any maximum of the density on a bond between two like atoms of a non-metal or metalloid to those atoms.", "Electrons between the atoms, as in an electride, count as an atom's unless the density has a maximum there.", "The remaining notes are on the crystal's structure and ground state.", "r²SCAN puts the magnetic metals Cr, Fe and Co too low in energy beside many of their compounds, so one that has been made can seem unstable, most of all where that element is among its competing phases.", "r²SCAN can give a metal moments that are too large, or that the real one lacks, and can choose the wrong order."], "values": {"mean_charges_e": {"Y": 1.46, "Zr": 1.39, "Co": -0.7}, "mean_basin_volumes_Å3": {"Y": 13.7, "Zr": 14.0, "Co": 14.4}}, "structure": {"cell": {"a": 4.944, "c": 24.258}, "sites": [["Y", "3a", 0, 0, 0], ["Zr", "3a", 0, 0, 0.1258], ["Zr", "3a", 0, 0, 0.5004], ["Zr", "3a", 0, 0, 0.6242], ["Co", "3a", 0, 0, 0.3126], ["Co", "3a", 0, 0, 0.8127], ["Co", "9b", 0.1658, 0.8342, 0.3976], ["Co", "9b", 0.1678, 0.8322, 0.8945]], "relaxed_in": "r²SCAN", "starting_structure": "a calculated one from the Alexandria database"}, "ground_state": {"method": "r²SCAN", "program": "our DFT code", "energy_above_hull_meV_per_atom": 55, "magnetic_order": "ferromagnetic"}, "run_times": {"this_property": ["Our DFT code, r²SCAN single point with Bader charges (12 atoms, 500 k-points, spin-polarised): 59 s on 16 vCPUs (AMD EPYC)."]}}